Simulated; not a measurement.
{"formula": "Na2FeRhO4", "space_group": "P2/m", "property": "effective masses", "method": {"name": "r²SCAN+U without spin–orbit coupling or phonons, as the bare bands' conductivity masses, averaged over each edge's carriers at 300 K", "program": "The DFT code and BoltzTraP2 26.3.1", "known_error": "We have no test on magnets, whose masses depend strongly on the functional and the U."}, "notes": ["A carrier's mass is the harmonic mean over directions.", "The distance to the next band is the least at one k-point, among the states within 0.1 eV of the edge.", "The moments are held in their order, which a real crystal may have lost at 300 K. Another order, even of nearly the same energy, can halve or double a heavy mass.", "Values are capped at 50 mₑ. A heavier mass is only rough, and the interpolation's noise can make it far too light.", "These masses can depend strongly on the U, and with the same U two codes differed by a quarter in one of our tests. Real carriers in such a crystal may hop as small polarons, which are left out.", "The remaining notes are on the crystal's structure and ground state.", "In our tests on oxides, the gap in r²SCAN with a U missed measured ones by 0.5 eV on average, and was about as often too wide as too narrow.", "r²SCAN+U can choose the wrong magnetic order, or give one to a crystal that really has none."], "caution": "Some of these results are doubtful; see the notes after them.", "structure": {"cell": {"a": 5.263, "b": 3.068, "c": 5.566, "beta": 108.58}, "sites": [["Na", "1a", 0, 0, 0], ["Na", "1e", 0.5, 0.5, 0], ["Fe", "1f", 0, 0.5, 0.5], ["Rh", "1g", 0.5, 0, 0.5], ["O", "2m", 0.2312, 0, 0.7057], ["O", "2n", 0.2634, 0.5, 0.2973]], "relaxed_in": "r²SCAN+U (U = 2.5 eV on Fe)", "starting_structure": "a calculated one from the Alexandria database"}, "values": {"electron_mass_mₑ": 2.1, "electron_masses_by_direction_mₑ": {"along b": 0.8, "along a": 5.7, "normal to the ab plane": "over 50"}, "electron_density_of_states_mass_mₑ": 3.9, "effective_density_of_conduction_states_at_300_K_per_cm3": 1.9e+20, "distance_to_the_next_conduction_band_of_its_spin_eV": 0.28, "hole_mass_mₑ": 2.4, "hole_masses_by_direction_mₑ": {"along a": 1.4, "along b": 1.9, "normal to the ab plane": 46}, "hole_density_of_states_mass_mₑ": 2.9, "effective_density_of_valence_states_at_300_K_per_cm3": 1.2e+20, "distance_to_the_next_valence_band_of_its_spin_eV": 0.17}, "ground_state": {"method": "r²SCAN+U", "program": "dft", "energy_above_hull_meV_per_atom": 0, "magnetic_order": "antiferromagnetic"}, "notes_on_the_results": {"notes": ["Electrons: 0.80 mₑ along b, 5.71 along a and 21000 normal to the ab plane, with a harmonic mean of 2.09. Their density-of-states mass, with all bands and valleys, is 3.87 mₑ. At the edge's own wavevector, the next band of its spin lies 0.54 eV higher. Among the states within 0.1 eV of the edge, that vertical distance falls to about 0.28 eV.", "The gap of these bands, 1.16 eV, is well under HSE06's, 2.33, but HSE06 can overstate the gaps of such compounds, so either may be the nearer.", "The magnetic cell is twice as large as the crystal's primitive cell. That folds the bands, so the next band can be the same one, brought from another wavevector."]}, "run_times": {"this_property": ["r²SCAN+U single point with band energies, 6 runs (16 atoms, 216 k-points, spin-polarised): from 12 s (bands at 1 k-point) to 40 s (bands at 284 k-points) on 16 vCPUs (Intel Xeon), summing to 2.7 min.", "BoltzTraP2, band interpolation and Boltzmann transport (16 atoms, 10 bands, 603 irreducible k-points): 8 s on 4 vCPUs (AMD EPYC).", "Together these used 44 vCPU-minutes."]}}